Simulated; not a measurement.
{"formula": "CdAlSbTe", "space_group": "R3m", "property": "point defect", "of": {"defect": "Si on Al's site"}, "method": {"name": "r²SCAN+rVV10 supercell at one k-point, searched from several starting structures in PBEsol, corrected for its size, and set against HSE06's band edges", "program": "VASP 6.6.1, with our DFT code for the band edges and the permittivity, and pydefect 0.10.1 for the correction", "known_error": "Twenty donors' levels were 0.15 eV from measured ones on average, but the seven deeper than 0.1 eV were 0.4 off and the worst 1.4; formation energies were 0.5 eV off for Schottky and Frenkel pairs, nearly all in halides, and a like calculation of neutral oxygen vacancies was 0.8 eV off."}, "notes": ["Charges from +1 to −3 were calculated, in a supercell of 48 atoms whose images lie 11.8 Å apart. There, at one mean-value k-point, away from Γ, VASP relaxed 21 defect structures with PBEsol, and then, with r²SCAN+rVV10, the best at each charge that the defect held. A relaxation stops, often at its first step in the second functional, once it is predicted to gain under 4 meV more in the first or 8 meV in the second, and that gain is counted. One that runs out of steps may have up to 50 meV left. The size correction (after Kumagai and Oba) uses a static permittivity of 11.0 to 11.6 by axis.", "The remaining notes are on the crystal's structure and ground state.", "The gap in r²SCAN+rVV10 is typically 20 to 30% too narrow, by our tests.", "With spin–orbit coupling a gap in r²SCAN+rVV10 is usually too narrow, so it needn't be nearer the real one than the gap without."], "caution": "Some of these results are doubtful; see the notes after them.", "values": {"host_band_gap_eV": 1.78, "stable_charges": [1, 0, -1], "transition_levels": [{"charges": "+1/0", "above_valence_band_eV": 1.48, "below_conduction_band_eV": 0.3}, {"charges": "0/-1", "above_valence_band_eV": 1.5, "below_conduction_band_eV": 0.27}], "formation_energy_with_fermi_level_at_valence_band_top_eV": {"+1": 0.17, "0": 1.64, "-1": 3.15, "-2": 5.51}, "formation_energy_with_fermi_level_in_mid_gap_eV": 1.05, "growth_for_these_energies": {"favours_the_defect": "most", "chemical_potentials_from_elements_at_0_K_eV": {"Si": 0.0, "Al": -0.47}, "in_equilibrium_with": ["the phases into which the crystal would decompose, in its place", "elemental Sb", "elemental Si", "solid AlSb from the Materials Project"]}, "unpaired_electrons": {"+1": 0, "0": 1, "-1": 0}, "capture_of_a_carrier": {"charge_before": 0, "captures": "hole", "zero_phonon_line_eV": 1.48, "relaxation_energy_eV": 0.16, "mean_phonon_energy_meV": 22, "huang_rhys_factor": 7.4, "classical_barrier_to_nonradiative_capture_eV": 2.7, "emission_peak_if_radiative_eV": 1.32, "emission_width_at_300_K_eV": 0.22}}, "structure": {"cell": {"a": 4.44, "c": 22.177}, "sites": [["Cd", "3a", 0, 0, 0], ["Al", "3a", 0, 0, 0.4946], ["Sb", "3a", 0, 0, 0.1249], ["Te", "3a", 0, 0, 0.614]], "relaxed_in": "r²SCAN+rVV10", "starting_structure": "a calculated one from the Materials Project"}, "ground_state": {"method": "r²SCAN+rVV10", "program": "our DFT code", "energy_above_hull_meV_per_atom": 15, "magnetic_order": "none"}, "notes_on_the_results": {"notes": ["Aligned by the mean electrostatic potential, HSE06's valence-band top lies 0.21 eV below r²SCAN+rVV10's, and its conduction-band bottom 0.08 eV above r²SCAN+rVV10's, whose gap is 1.49 eV with the supercell's settings. These values leave out spin–orbit coupling, which narrows the ground state's gap by 0.23 eV. Unless it is said below, a deep level stays put while those edges move, so its depth changes by that edge's shift.", "At a charge of +1, it has 1 Te at 2.57 Å and 3 Sb at 2.64 Å, where Al had 1 Te at 2.65 Å and 3 Sb at 2.69 Å. At a charge of 0, with one unpaired electron and 46% of the atoms' spin on one Si and one Sb, it has 1 Te at 2.64 Å and 3 Sb at 2.70 Å, where Al had 1 Te at 2.65 Å and 3 Sb at 2.69 Å. At a charge of −1, it has 3 Sb at 2.69 Å and 3 Cd at 3.21 to 3.27 Å, where Al had 1 Te at 2.65 Å and 3 Sb at 2.69 Å (of which 1 Te is now 4.01 Å away), and lies 1.7 Å off the site.", "These energies put the crystal 15 meV per atom above its competing phases of other formulas, which is within the functional's error, so it is taken as level with them, which narrows the chemical potentials' range or fixes them.", "At a charge of 0 the defect can capture a hole from the valence-band top, which frees 1.48 eV. The atoms then move, by 3.1 amu^½ Å in mass-weighted distance, and give 0.16 eV to phonons, so the emission peaks at 1.32 eV. Of that relaxation, 0.03 eV is the correction for the cell's size, mostly for the ions' polarisation beyond it. The motion and its forces are only those within the cell. By the forces that set off that motion, the phonons' mean energy is 22 meV, and so the Huang–Rhys factor is 7.4. That makes the band 0.14 eV wide at half its height in the cold, and 0.22 eV at 300 K. The two states' parabolas cross 2.7 eV up, which is the classical barrier to capture without light. Any error in HSE06's gap passes into these energies. Stiff modes rule the phonons' mean energy, so the Huang–Rhys factor is a lower bound. In our tests in GaN, this method's emission peaks were 0.15 to 0.9 eV too low.", "These further numbers aren't settled. At a charge of 0 the search for a trapped electron found one that is bound by 0.38 eV, but only 25% of it lies on its leading atom. The distortion that traps the electron costs 0.20 eV, so that its light would peak at 1.19 eV.", "With the Fermi level at the valence-band top, the formation energy is 8.20 eV at a charge of −3. By these runs that charge is never stable, and in a larger cell the defect may not keep it.", "At a charge of −2, where it isn't stable, the last carriers may be the band's own, which only so small a cell holds near the defect. The charge 0 is stable by only 0.01 eV, which is within this method's error, so it may not be stable at all. Only the nearest neighbours are listed, so longer bonds may be left out."]}, "run_times": {"this_property": ["Our DFT code, r²SCAN single point, 2 runs (4 atoms): 2 s (75 k-points) and 7 s (338 k-points) on 4 vCPUs.", "Our DFT code, r²SCAN single point with band energies, 3 runs (4 atoms): from 3 s (75 k-points, bands at 3 k-points) to 14 s (196 k-points, bands at 4 k-points) on 4 vCPUs (AMD EPYC), summing to 23 s.", "Our DFT code, HSE06 single point with band energies (4 atoms, 75 k-points, bands at 1 k-point): 25 s on 16 vCPUs (AMD EPYC).", "Our DFT code, r²SCAN DFPT Γ-point phonons, permittivity and Born charges with their ground state (4 atoms, 108 k-points, 432-point k-mesh for the density and further k-points of its own for the field's response): 3.5 min on 4 vCPUs (Intel Xeon).", "pydefect, finite-size charge corrections, 28 runs: 2 to 3 s each on 4 vCPUs, summing to 63 s.", "Its runs, timed or not, include those on the perfect crystal, and any on an element, but not those behind its hull of competing phases."]}}